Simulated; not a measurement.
{"material": "amorphous SiO₂/largely crystalline HfO₂ with an oxide layer of 75% Nb and 25% Ba", "family": "dipole layers between amorphous silica and largely crystalline hafnia", "design": {"dopant": "Nb", "codopant": "Ba", "share": 25}, "added_cations_1e14_per_cm2": {"Ba": 1.81, "Nb": 5.44}, "method": "Learned potentials made this structure. NEP89 quenched the two films, and PET-MAD relaxed them, and then, with every mass set to 25 u, melted the middle of the stack at 5000 K, held it at 3200 K for 4.5 ps, cooled it to 1400 K in 9 ps and then to 100 K, and relaxed it. r²SCAN at 500 eV (PAW, Γ point, dipole correction) then relaxed it for up to 12 steps, towards 0.12 eV/Å. Atoms tagged 0 stayed where the potentials put them, and those tagged 2 moved as one body. The undoped stacks' and crystalline oxides' values were calculated beforehand in the DFT code, with the same PAW files. A threshold shift is the vacuum step of a blank, which is the same stack with a layer of HfO₂, less this stack's.", "check_against_measurements": "This method missed its check: for six elements, differences between mean shifts were 0.32 V off, where 0.25 was allowed and predicting no change gives 0.44. That supports a large change's direction, and not its size. The other quantities are unchecked. No measured shift was compared for Ba. No measured shift was compared for Nb.", "limits": "There is no silicon channel, gate metal or fixed charge, and the layer was put at the interface by hand. The potentials have no explicit long-range electrostatics. PET-MAD's energies favour large dipoles more than r²SCAN's do, so it probably exaggerates differences between layers. The slab's free faces can set its gap. The melt's height is fixed by an assumed volume for each oxide, which the added thickness mostly repeats.", "note": "This is one small glass. Its step scatters from glass to glass by 0.6 to 1.2 V, depending on the layer, so only the mean of many is a prediction. A state's shares are as the DFT code divides it among the atoms, and another division would give other shares.", "zero_of_the_shifts": "The blank only adds HfO₂ to HfO₂, which should shift nothing, yet its vacuum step lies 0.26 ± 0.05 V from that of the stack with no layer, for an unknown cause. So the zero of these shifts is unsure by about that much, and those from the blank were mostly more negative than the measured ones.", "threshold_shift_of_all_cells_V": {"mean": -0.672, "standard_error": 0.066, "cells": 127, "mean_from_the_stack_with_no_layer": -0.406}, "r2SCAN": {"vacuum_step_hafnia_less_silica_eV": -1.118, "slab_gap_eV": 3.078, "highest_filled_state_shares": {"O": 0.94, "Si": 0.04, "Hf": 0.0, "Nb": 0.0, "Ba": 0.01}, "lowest_empty_state_shares": {"O": 0.31, "Si": 0.0, "Hf": 0.04, "Nb": 0.65, "Ba": 0.0}, "threshold_shift_V": -0.504, "largest_force_left_eV_per_angstrom": 0.111, "dopants": {"Ba": {"effective_coordination_number": 4.6, "oxygen_bond_angstrom": 2.739, "share_of_its_oxygens_on_Si": 0.42, "share_of_its_oxygens_on_Hf": 0.5}, "Nb": {"effective_coordination_number": 4.92, "oxygen_bond_angstrom": 1.931, "share_of_its_oxygens_on_Si": 0.0, "share_of_its_oxygens_on_Hf": 0.76}}, "Si_O_Si_bridges": 46, "oxygens_on_one_Si": 4, "O_O_bonds": 0}, "structure_from_the_learned_potentials": {"cell_angstrom": [10.5, 10.5, 30.0], "elements": "O Si O Si O O O Si Si Si Si O O O O O O O Si O O O O O O O O Si Si O O O Si Si Si Si O O O O O Si O Si Si O O Si O O O Si Si Si O O Si O O O O O O O O O O Si Si O O Si O O O O Hf O Hf O Hf O O O O O O O Hf O O O O Hf O Hf Hf Hf Hf Hf O O O O O O O O Hf Hf O O O O O O O O Hf Hf O O Hf O Hf O O Hf O Hf O Hf O O Hf O Hf O Hf Hf O Hf O O O Nb O O O O O O O O Nb O Ba O Nb Nb O O Nb O O Nb Ba O O", "tags": "1110001101110111100011001101110100101100111100011110000000010000010000011221121111111212211212212211222212111121112221121222222221121121221211221111111111111111111111111", "positions_angstrom": [[6.91, 2.727, 10.099], [3.218, 2.134, 12.305], [6.032, 3.996, 12.174], [8.991, 2.382, 6.511], [5.299, 9.043, 7.41], [9.316, 6.219, 5.425], [2.206, 0.922, 12.86], [8.644, 0.492, 11.705], [4.609, 7.704, 7.993], [2.063, 4.788, 11.461], [5.557, 3.435, 13.619], [1.657, 0.054, 10.453], [9.418, 9.768, 7.772], [10.164, 0.978, 12.134], [7.127, 5.34, 9.958], [2.8, 6.241, 11.446], [4.322, 5.174, 9.732], [3.86, 3.095, 8.298], [1.38, 1.75, 6.87], [6.755, 5.609, 5.417], [2.717, 3.662, 12.44], [4.42, 7.71, 9.6], [10.026, 8.776, 5.424], [5.055, 3.831, 6.158], [6.498, 2.645, 14.683], [8.632, 0.84, 10.116], [8.08, 2.36, 7.865], [4.311, 6.508, 10.725], [9.686, 5.408, 11.466], [9.472, 6.924, 12.112], [10.437, 7.407, 7.622], [7.426, 1.053, 12.54], [5.292, 5.45, 6.091], [2.692, 6.386, 6.442], [2.696, 0.946, 9.571], [8.342, 5.941, 9.05], [5.339, 6.749, 11.878], [9.712, 5.593, 9.856], [0.071, 2.704, 6.783], [8.96, 0.892, 5.806], [1.966, 4.204, 9.935], [1.054, 0.188, 11.938], [0.569, 4.893, 12.043], [9.939, 8.408, 11.622], [9.948, 10.167, 6.274], [8.339, 5.241, 7.61], [8.464, 3.611, 5.592], [7.542, 1.552, 9.16], [8.654, 9.348, 11.881], [7.91, 9.746, 14.688], [4.554, 2.121, 13.235], [4.161, 2.634, 6.776], [5.199, 0.071, 7.925], [8.218, 5.172, 5.991], [0.951, 0.298, 6.272], [2.693, 2.35, 6.104], [10.4, 7.28, 5.992], [2.547, 5.174, 7.535], [3.906, 0.121, 8.903], [10.339, 8.503, 10.053], [8.208, 7.57, 8.891], [5.4, 6.366, 7.458], [3.919, 6.022, 5.408], [6.625, 0.3, 8.632], [1.715, 1.569, 8.433], [3.413, 1.861, 10.725], [4.995, 1.237, 6.799], [9.597, 8.398, 8.622], [3.162, 4.442, 8.863], [3.12, 7.67, 7.336], [1.366, 6.71, 5.59], [7.113, 4.067, 10.987], [8.155, 2.775, 21.022], [1.792, 9.741, 24.588], [1.793, 6.243, 24.592], [0.211, 8.141, 19.033], [3.987, 4.359, 20.345], [1.79, 2.74, 24.589], [1.569, 9.832, 18.382], [2.615, 7.841, 18.652], [3.884, 0.95, 20.474], [9.139, 1.17, 16.173], [5.372, 2.72, 20.806], [10.36, 6.345, 20.869], [5.292, 8.119, 18.871], [4.197, 4.493, 22.579], [8.09, 9.809, 20.813], [9.447, 4.498, 22.578], [2.943, 7.992, 24.164], [5.295, 9.724, 20.942], [5.24, 6.187, 20.726], [9.45, 7.991, 22.579], [6.248, 5.945, 16.911], [2.939, 0.991, 24.161], [6.718, 0.994, 22.775], [5.739, 4.064, 16.437], [0.357, 9.741, 23.059], [5.608, 6.242, 23.063], [3.918, 8.009, 20.336], [9.37, 8.231, 20.56], [9.444, 0.997, 22.576], [1.472, 4.493, 22.774], [9.483, 9.745, 24.527], [9.481, 2.745, 24.529], [2.794, 2.668, 20.745], [9.485, 6.243, 24.534], [4.206, 2.732, 16.645], [5.154, 9.524, 13.786], [9.297, 1.034, 20.432], [9.43, 4.358, 20.504], [6.722, 4.494, 22.773], [2.942, 10.108, 16.761], [5.637, 0.397, 16.139], [5.119, 4.689, 14.545], [4.193, 0.992, 22.579], [7.044, 6.242, 24.592], [4.234, 9.744, 24.536], [7.736, 7.672, 19.507], [6.965, 2.952, 19.386], [8.189, 0.993, 24.16], [2.788, 9.758, 20.247], [4.234, 6.24, 24.532], [8.193, 7.992, 24.163], [1.477, 7.992, 22.773], [2.94, 4.49, 24.163], [7.041, 2.745, 24.59], [6.724, 7.991, 22.775], [5.604, 2.744, 23.062], [7.043, 9.741, 24.589], [6.719, 9.658, 19.36], [0.05, 9.808, 21.035], [5.605, 9.742, 23.064], [5.155, 0.679, 18.829], [7.761, 4.961, 19.603], [0.354, 2.743, 23.06], [0.29, 0.789, 19.003], [8.191, 4.493, 24.162], [1.468, 0.992, 22.772], [6.376, 0.457, 14.207], [0.356, 6.244, 23.063], [0.239, 2.698, 20.878], [6.364, 6.304, 18.881], [4.199, 7.998, 22.582], [4.231, 2.742, 24.531], [5.375, 4.319, 18.752], [1.4, 2.814, 19.107], [7.926, 9.456, 17.631], [1.011, 6.624, 14.498], [0.367, 9.512, 16.665], [2.752, 4.079, 18.742], [2.703, 1.278, 18.652], [2.679, 6.182, 20.496], [9.1, 7.577, 15.78], [8.519, 4.343, 11.828], [4.238, 0.951, 17.163], [7.33, 3.177, 17.259], [6.659, 7.309, 13.795], [7.593, 1.033, 19.195], [10.379, 6.206, 15.783], [9.385, 2.845, 16.9], [0.486, 4.674, 19.229], [0.732, 9.12, 12.419], [9.026, 9.614, 16.239], [0.75, 2.792, 17.234], [9.519, 4.446, 15.781], [1.267, 6.513, 19.182], [2.74, 8.778, 14.473], [9.244, 2.918, 18.819], [0.984, 6.239, 17.264]]}, "structure_after_r2SCAN": {"cell_angstrom": [10.5, 10.5, 30.0], "elements": "O Si O Si O O O Si Si Si Si O O O O O O O Si O O O O O O O O Si Si O O O Si Si Si Si O O O O O Si O Si Si O O Si O O O Si Si Si O O Si O O O O O O O O O O Si Si O O Si O O O O Hf O Hf O Hf O O O O O O O Hf O O O O Hf O Hf Hf Hf Hf Hf O O O O O O O O Hf Hf O O O O O O O O Hf Hf O O Hf O Hf O O Hf O Hf O Hf O O Hf O Hf O Hf Hf O Hf O O O Nb O O O O O O O O Nb O Ba O Nb Nb O O Nb O O Nb Ba O O", "tags": "1110001101110111100011001101110100101100111100011110000000010000010000011221121111111212211212212211222212111121112221121222222221121121221211221111111111111111111111111", "positions_angstrom": [[6.923, 2.719, 10.08], [3.215, 2.136, 12.292], [5.973, 3.998, 12.087], [8.991, 2.382, 6.511], [5.299, 9.043, 7.41], [9.316, 6.219, 5.425], [2.225, 0.914, 12.849], [8.69, 0.506, 11.641], [4.609, 7.704, 7.993], [2.051, 4.784, 11.456], [5.547, 3.45, 13.543], [1.68, 0.028, 10.45], [9.418, 9.768, 7.772], [10.197, 0.984, 12.103], [7.116, 5.34, 9.934], [2.783, 6.238, 11.425], [4.321, 5.177, 9.727], [3.86, 3.095, 8.298], [1.38, 1.75, 6.87], [6.755, 5.609, 5.417], [2.701, 3.658, 12.438], [4.421, 7.708, 9.598], [10.026, 8.776, 5.424], [5.055, 3.831, 6.158], [6.562, 2.696, 14.559], [8.687, 0.85, 10.055], [8.08, 2.36, 7.865], [4.303, 6.507, 10.726], [9.674, 5.406, 11.46], [9.472, 6.929, 12.099], [10.437, 7.407, 7.622], [7.478, 1.109, 12.445], [5.292, 5.45, 6.091], [2.692, 6.386, 6.442], [2.696, 0.943, 9.567], [8.342, 5.941, 9.05], [5.316, 6.756, 11.89], [9.707, 5.584, 9.851], [0.071, 2.704, 6.783], [8.96, 0.892, 5.806], [1.965, 4.198, 9.93], [1.077, 0.176, 11.932], [0.552, 4.876, 12.024], [9.954, 8.408, 11.601], [9.948, 10.167, 6.274], [8.339, 5.241, 7.61], [8.464, 3.611, 5.592], [7.551, 1.546, 9.148], [8.675, 9.364, 11.808], [8.006, 9.754, 14.531], [4.561, 2.118, 13.202], [4.161, 2.634, 6.776], [5.199, 0.071, 7.925], [8.218, 5.172, 5.991], [0.951, 0.298, 6.272], [2.693, 2.35, 6.104], [10.4, 7.28, 5.992], [2.547, 5.174, 7.535], [3.906, 0.121, 8.903], [10.368, 8.479, 10.037], [8.208, 7.57, 8.891], [5.4, 6.366, 7.458], [3.919, 6.022, 5.408], [6.625, 0.3, 8.632], [1.715, 1.569, 8.433], [3.4, 1.874, 10.71], [4.995, 1.237, 6.799], [9.597, 8.398, 8.622], [3.162, 4.442, 8.863], [3.12, 7.67, 7.336], [1.366, 6.71, 5.59], [7.102, 4.066, 10.956], [8.277, 2.79, 20.8], [1.904, 9.762, 24.378], [1.905, 6.264, 24.382], [0.331, 8.164, 18.828], [4.097, 4.388, 20.129], [1.902, 2.762, 24.378], [1.701, 9.848, 18.184], [2.739, 7.866, 18.454], [3.998, 0.973, 20.277], [9.283, 1.173, 15.977], [5.484, 2.755, 20.598], [10.48, 6.371, 20.648], [5.41, 8.148, 18.644], [4.309, 4.515, 22.368], [8.207, 9.835, 20.594], [9.558, 4.52, 22.367], [3.054, 8.013, 23.954], [5.417, 9.738, 20.728], [5.363, 6.211, 20.505], [9.562, 8.012, 22.369], [6.403, 5.992, 16.692], [3.051, 1.013, 23.951], [6.829, 1.015, 22.565], [5.846, 4.092, 16.308], [0.468, 9.762, 22.848], [5.719, 6.264, 22.853], [4.052, 8.033, 20.124], [9.489, 8.256, 20.353], [9.555, 1.019, 22.366], [1.584, 4.515, 22.564], [9.595, 9.766, 24.316], [9.593, 2.767, 24.318], [2.898, 2.694, 20.537], [9.596, 6.264, 24.324], [4.306, 2.727, 16.453], [5.264, 9.544, 13.689], [9.428, 1.05, 20.221], [9.542, 4.382, 20.289], [6.833, 4.516, 22.562], [3.088, 10.104, 16.584], [5.815, 0.401, 16.054], [5.107, 4.705, 14.46], [4.305, 1.014, 22.368], [7.156, 6.264, 24.381], [4.346, 9.765, 24.326], [7.849, 7.69, 19.318], [7.08, 2.955, 19.187], [8.3, 1.015, 23.95], [2.91, 9.774, 20.056], [4.346, 6.262, 24.322], [8.305, 8.013, 23.952], [1.588, 8.014, 22.562], [3.051, 4.512, 23.952], [7.152, 2.766, 24.379], [6.836, 8.013, 22.564], [5.715, 2.765, 22.852], [7.154, 9.763, 24.379], [6.849, 9.695, 19.141], [0.171, 9.826, 20.82], [5.716, 9.763, 22.853], [5.294, 0.745, 18.661], [7.88, 4.975, 19.382], [0.466, 2.765, 22.849], [0.418, 0.818, 18.795], [8.303, 4.515, 23.952], [1.58, 1.014, 22.562], [6.465, 0.471, 14.116], [0.468, 6.265, 22.852], [0.358, 2.713, 20.672], [6.496, 6.337, 18.674], [4.311, 8.02, 22.371], [4.342, 2.764, 24.32], [5.489, 4.352, 18.518], [1.511, 2.836, 18.91], [8.108, 9.449, 17.453], [1.184, 6.587, 14.31], [0.523, 9.508, 16.457], [2.889, 4.093, 18.527], [2.83, 1.281, 18.46], [2.803, 6.193, 20.288], [9.263, 7.596, 15.532], [8.491, 4.358, 11.826], [4.354, 0.971, 16.99], [7.463, 3.201, 17.071], [6.738, 7.316, 13.802], [7.748, 1.056, 18.962], [10.518, 6.205, 15.574], [9.514, 2.863, 16.696], [0.631, 4.682, 19.052], [0.735, 9.115, 12.411], [9.18, 9.632, 16.041], [0.884, 2.817, 17.031], [9.636, 4.461, 15.585], [1.384, 6.538, 18.984], [2.874, 8.695, 14.344], [9.392, 2.963, 18.606], [1.089, 6.252, 17.084]]}, "run_times": ["melt and quench of 2 cells with the learned potential PET-MAD, 64 runs (169 atoms): 2,236 to 5,344 s each on 4 vCPUs (AMD EPYC, Intel Xeon).", "r²SCAN relaxation, 127 runs (169 atoms): 127 to 1,087 s each on 16 vCPUs (AMD EPYC, Intel Xeon).", "HSE06 single point, 4 runs (169 atoms): 777 to 958 s each on 16 vCPUs (Intel Xeon)."]}